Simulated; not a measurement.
{"material": "amorphous Fe₄₀Ni₃₉Hf₁₁B₁₀", "nominal_atomic_percent": {"B": 10.0, "Fe": 40.0, "Hf": 11.0, "Ni": 39.0}, "how_its_cells_were_made": "The learned potential PET-OMat-S 1.0 cooled 4 melts of about 100 atoms (starting temperature 4000 to 4300 K) at 110 to 120 K/ps, with its pressure corrected to DFT's, to 45% of their starting temperature, and then to 300 K in a few ps. VASP, in r²SCAN at one k-point, with collinear spin from a ferromagnetic start, then relaxed each glass's atoms and volume at 0 K. So fast a quench leaves more disorder than a real glass has, and the composition may really crystallise or unmix.", "cell": "Number 3 of 4. One cell's values scatter about the glass's.", "atoms_in_the_cell": {"B": 10, "Fe": 40, "Hf": 11, "Ni": 39}, "structure": {"method": "A learned potential's quench, relaxed in r²SCAN by VASP.", "cubic_cell_side_angstrom": 10.569, "positions_angstrom": {"B": [[9.85, 2.23, 0.09], [8.96, 2.87, 1.64], [2.1, 5.93, 7.28], [3.4, 10.08, 7.09], [10.02, 7.26, 5.84], [0.39, 0.3, 2.39], [4.41, 3.64, 1.78], [7.27, 4.51, 6.05], [3.08, 3.79, 9.25], [2.19, 9.39, 5.93]], "Fe": [[8.92, 5.86, 4.82], [1.27, 4.5, 2.16], [8.46, 9.28, 0.36], [3.74, 2.22, 10.51], [0.05, 9.42, 5.88], [9.78, 3.91, 3.34], [10.25, 8.91, 2.03], [8.53, 1.88, 3.72], [6.66, 9.8, 9.17], [10.1, 4.41, 0.58], [2.95, 7.91, 4.4], [2.34, 0.37, 1.56], [6.14, 1.69, 9.99], [9.3, 3.72, 5.77], [2.39, 8.79, 0.06], [5.8, 5.17, 7.43], [5.72, 8.17, 0.04], [0.83, 2.02, 4.19], [10.14, 6.22, 2.64], [4.5, 10.3, 0.07], [1.37, 9.67, 7.97], [6.66, 0.05, 1.12], [4.98, 4.69, 5.2], [1.69, 9.91, 3.81], [5.93, 0.62, 3.96], [0.35, 2.24, 1.9], [8.19, 5.88, 7.37], [4.01, 9.88, 5.1], [7.14, 2.39, 5.62], [7.18, 3.26, 7.92], [8.14, 4.78, 1.89], [5.54, 9.82, 6.87], [4.8, 1.36, 1.86], [6.14, 8.76, 4.66], [1.41, 2.82, 10.4], [4.55, 0.72, 8.51], [6.67, 6.53, 5.43], [8.48, 1.07, 9.48], [0.24, 0.12, 0.17], [5.1, 2.91, 3.68]], "Hf": [[4.53, 9.19, 2.47], [2.25, 7.07, 2.17], [4.53, 1.91, 6.24], [9.7, 1.22, 6.48], [7.2, 5.65, 9.97], [7.97, 8.63, 6.83], [1.39, 5.27, 4.82], [4.13, 7.3, 6.5], [9.72, 3.64, 8.52], [7.23, 7.28, 2.46], [3.93, 6.18, 9.42]], "Ni": [[7.77, 10.55, 5.23], [6.02, 7.49, 8.23], [3.39, 1.04, 3.79], [3.97, 8.91, 8.72], [4.7, 6.54, 1.33], [1.85, 7.37, 8.69], [4.87, 3.28, 8.58], [0.5, 7.75, 4.12], [1.48, 7.51, 6.31], [3.36, 4.47, 7.11], [3.1, 4.59, 0.59], [3.51, 4.91, 3.12], [7.95, 3.19, 10.48], [1.0, 3.17, 6.56], [8.73, 8.25, 4.44], [6.91, 2.51, 2.02], [10.16, 7.77, 7.75], [9.8, 10.44, 3.93], [2.88, 3.19, 4.83], [5.87, 4.9, 2.45], [8.24, 7.82, 9.2], [7.14, 0.87, 7.48], [2.74, 2.69, 2.27], [0.06, 8.38, 10.1], [4.87, 6.75, 3.79], [9.17, 6.9, 0.73], [2.03, 0.85, 6.06], [5.58, 3.92, 0.24], [1.49, 4.86, 8.85], [0.06, 5.56, 6.94], [7.32, 4.18, 4.09], [1.12, 6.28, 0.21], [8.95, 0.82, 1.52], [0.37, 1.38, 8.74], [2.6, 2.25, 8.12], [9.54, 9.91, 8.52], [9.84, 6.02, 9.26], [2.41, 0.39, 9.65], [7.7, 9.78, 2.95]]}}, "density": {"method": "The volume that VASP's r²SCAN gave after the learned potential's quench.", "known_error": "Against 31 measured amorphous metals it was 3% high on average, and its root-mean-square error in a change was 9%.", "g_per_cm3": 9.27}}